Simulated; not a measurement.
{"formula": "Ba3Sc2WO9", "space_group": "P-3m1", "property": "lattice thermal conductivity", "of": {"temperature_K": 300}, "method": {"name": "the phonons' Boltzmann equation with three-phonon, four-phonon and isotope scattering, and wave-like tunnelling between branches, on forces from r²SCAN", "program": "The DFT code, phono3py 4.13 and FourPhonon 1.3, with our own scripts for the force constants", "known_error": "In our test of r²SCAN near 300 K on 44 crystals that are bonded in three dimensions, it lay typically 13% above single crystals' measured values and 50% above polycrystals', and one in ten was off by a factor of 2."}, "notes": ["The crystal is taken as perfectly ordered, and any mixing of its elements on one kind of site, as in a solid solution, would usually lower the conductivity, and greatly if their masses differ widely.", "The conductivity is a mean over directions, for the perfect lattice as it is at 0 K, whether or not that survives to this temperature.", "The force constants were fitted to the forces in 84 randomly displaced supercells, with Born charges found by perturbation theory with r²SCAN.", "The strongest bonds set the cubic forces' share, which says little of a loosely held atom.", "The carriers' medians are weighted by the heat that each mode carries, and that of the free path needn't be the product of the other two. These medians follow whichever modes still carry the heat, so more scattering can raise them.", "Branches are counted from the lowest at each wavevector.", "The phonons' mesh has 567 wavevectors, and a listed mode's share of the heat is that of all its equivalent wavevectors together. The modes nearest Γ also stand for the longer waves that the mesh misses, so their shares, and those of the lowest frequencies, depend on the mesh.", "Tunnelling between branches is in the conductivity, and is left out of the shares of the heat and of the medians.", "An element's sites are numbered in the order in which the structure lists them.", "Wavevectors q are in the reciprocal axes of the conventional cell.", "The values leave out spin–orbit coupling.", "The remaining notes are on the crystal's structure and ground state.", "The gap in r²SCAN is typically 20 to 30% too narrow, by our tests."], "values": {"conductivity_W_per_m_K": 5.2, "conductivity_by_axis_W_per_m_K": {"a": 5.1, "b": 5.1, "c": 5.3}, "isotopically_pure_conductivity_W_per_m_K": 5.2, "conductivity_in_100_nm_grains_W_per_m_K": 3.8, "frequency_below_which_heat_is_carried_in_100_nm_grains_cm-1": {"50%": 90, "90%": 324}, "percent_of_heat_by_the_lowest_three_branches_in_100_nm_grains": 49, "lattice_thermal_diffusivity_mm2_per_s": 2.1, "isochoric_heat_capacity_MJ_per_m3_K": 2.41, "heat_carriers": {"median_free_path_nm": 24, "median_speed_km_per_s": 2.9, "median_lifetime_ps": 9.0, "percent_of_heat_capacity_that_carries_half_the_heat": 1.1}, "frequency_below_which_heat_is_carried_cm-1": {"50%": 68, "90%": 299}, "percent_of_heat_by_frequency_cm-1": {"0 to 50": 34, "50 to 100": 31, "100 to 150": 9, "150 to 200": 7, "200 to 250": 6, "250 to 300": 4, "300 to 350": 6, "over 350": 4}, "percent_of_heat_by_branch": {"1": 19, "2": 22, "3": 22, "4": 1, "5": 1, "6": 1, "7 to 45": 35}, "modes_that_carry_the_most_heat": [{"branch": 3, "at": "q = (1/9, 0, 0)", "equivalent_wavevectors": 6, "frequency_cm-1": 45, "speed_km_per_s": 5.9, "lifetime_ps": 23, "percent_of_heat": 6.4}, {"branch": 2, "at": "q = (1/9, 0, 0)", "equivalent_wavevectors": 6, "frequency_cm-1": 26, "speed_km_per_s": 3.4, "lifetime_ps": 42, "percent_of_heat": 4.1}, {"branch": 3, "at": "q = (0, 0, 1/7)", "equivalent_wavevectors": 2, "frequency_cm-1": 42, "speed_km_per_s": 6.0, "lifetime_ps": 37, "percent_of_heat": 3.7}, {"branch": 1, "at": "q = (1/9, 0, 0)", "equivalent_wavevectors": 6, "frequency_cm-1": 26, "speed_km_per_s": 3.4, "lifetime_ps": 35, "percent_of_heat": 3.4}, {"branch": 3, "at": "q = (1/9, 0, 1/7)", "equivalent_wavevectors": 6, "frequency_cm-1": 60, "speed_km_per_s": 5.4, "lifetime_ps": 16, "percent_of_heat": 3.3}, {"branch": 3, "at": "q = (0, 1/9, 1/7)", "equivalent_wavevectors": 6, "frequency_cm-1": 58, "speed_km_per_s": 5.3, "lifetime_ps": 12, "percent_of_heat": 2.5}, {"branch": 2, "at": "q = (0, 1/9, 1/7)", "equivalent_wavevectors": 6, "frequency_cm-1": 36, "speed_km_per_s": 3.4, "lifetime_ps": 30, "percent_of_heat": 2.4}, {"branch": 2, "at": "q = (1/9, 0, 1/7)", "equivalent_wavevectors": 6, "frequency_cm-1": 36, "speed_km_per_s": 3.4, "lifetime_ps": 29, "percent_of_heat": 2.3}], "heat_capacity_weighted_anharmonic_linewidth_percent_of_frequency": 2.0, "cubic_forces_at_classical_thermal_displacements_percent_of_harmonic": 14, "four_phonon_percent_of_heat_carrying_phonons_scattering": 9, "tunnelling_percent_of_conductivity": 11}, "structure": {"cell": {"a": 5.823, "c": 7.149}, "sites": [["Ba", "1a", 0, 0, 0], ["Ba", "2d", "1/3", "2/3", 0.3243], ["Sc", "2d", "1/3", "2/3", 0.8431], ["W", "1b", 0, 0, 0.5], ["O", "3e", 0.5, 0, 0], ["O", "6i", 0.157, 0.843, 0.6546]], "relaxed_in": "r²SCAN", "starting_structure": "a calculated one, made by putting other elements into a structure from the Materials Project or the Crystallography Open Database and relaxing it with the learned potential PET-OMat"}, "ground_state": {"method": "r²SCAN", "program": "dft", "energy_above_hull_meV_per_atom": 0, "magnetic_order": "none"}, "notes_on_the_results": {"notes": ["The conductivity would be 9% higher without four-phonon scattering, and unchanged in the relaxation-time approximation.", "Our own correction for the longest sound waves, which phono3py's mesh samples poorly, gives 12% of the conductivity.", "The grains' walls are taken to scatter every phonon. The conductivity in grains includes 0.56 W/(m K) of tunnelling, which was calculated again with the walls' scattering added to the modes' widths.", "Tunnelling isn't calculated again for the mean values without four-phonon scattering and with one isotope of each element, but is held at 0.56 W/(m K).", "By the fitted force constants, the lowest optical mode at Γ is 97 cm⁻¹, moving the atoms mostly along c, with 92% of its kinetic energy on Ba (46% on Ba2 and 45% on Ba1); and the lowest mode of the waves that double the cell, at A, is 69 cm⁻¹, moving the atoms mostly perpendicular to c, with 61% of its kinetic energy on Ba (61% on Ba2), 27% on W and 10% on O (10% on O2). A mode can be low because its atoms are heavy, so these shares needn't show which atom is held most loosely.", "A separate calculation of its harmonic spectrum, by frozen waves, found no imaginary mode at its own wavevectors."]}, "run_times": {"this_property": ["Drawing of randomly displaced supercells: 2 s on 4 vCPUs (AMD EPYC).", "r²SCAN single point, 72 runs: from 9 s (75 atoms, 4 k-points) to 20 s (75 atoms, 9 k-points) on 16 vCPUs (AMD EPYC), summing to 15 min.", "r²SCAN single point, 16 runs (45 atoms): from 16 s (6 k-points) to 23 s (2×2×2 k-mesh) on 4 vCPUs (AMD EPYC), summing to 5.5 min.", "r²SCAN DFPT permittivity and Born charges with their ground state (15 atoms, 100 k-points, further k-points of its own for the field's response): 13 s on 16 vCPUs (AMD EPYC).", "phono3py and FourPhonon, phonon Boltzmann transport with three-phonon scattering and randomly sampled four-phonon processes, after a fit of force constants to given forces (15 atoms, 567 three-phonon q-points): 19 min on 16 vCPUs (AMD EPYC).", "Together these used 9.4 vCPU-hours."]}}